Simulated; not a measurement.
{"formula": "LiGaTe2", "space_group": "I-42d", "property": "the gap's shift by zero-point motion and by warming, and its slope", "method": {"name": "the gap with temperature, starting from the crystal as relaxed in r²SCAN+rVV10", "program": "VASP 6.6.1; our DFT code; the learned potential PET-OMAD", "settings": {"functional": "r2SCAN"}, "run_in": "r²SCAN", "in_general": "Second-order perturbation theory (Allen, Heine and Cardona, non-adiabatic) shifts the ground state's band edges by PBEsol's or r²SCAN's harmonic phonons, corrected for long polar waves. Thermal expansion comes from a learned potential, which relaxes the crystal itself, and its effect from the ground state's method. Anharmonicity, spin–orbit coupling and excitons are omitted. PBE's zero-point shifts mostly lie within 25% of measured ones (Miglio and others, 2020), and slopes are usually too gentle. A run that names no functional takes r²SCAN where the tool allows that for the crystal, and otherwise PBEsol. In our tests on 15 crystals, r²SCAN's zero-point shifts were 40% over measured ones at the median. PBEsol's shifts are ABINIT's or Quantum ESPRESSO 7.5's, with our own pseudopotentials. r²SCAN's are VASP's, from displaced supercells. Our scripts join the sums and work out α, the expansion, supercells' force constants and, outside ABINIT, the longest waves."}, "structure": {"cell": {"a": 6.335, "c": 11.754}, "sites": [["Li", "4a", 0, 0, 0], ["Ga", "4b", 0, 0, 0.5], ["Te", "8d", 0.2654, 0.25, 0.125]], "relaxed_in": "r²SCAN+rVV10", "starting_structure": "a calculated one from the Materials Project"}, "values": {"zero-point_shift_of_the_gap_with_r²SCAN's_phonons_in_meV": null, "shift_of_the_gap_at_300_K_from_the_static_crystal's_with_r²SCAN's_phonons_in_meV": null, "change_of_the_gap_with_temperature_near_300_K_with_r²SCAN's_phonons_in_meV/K": null, "change_of_the_gap_with_temperature_near_300_K_at_a_fixed_lattice_with_r²SCAN's_phonons_in_meV/K": -0.726, "zero-point_shift_of_the_gap_at_a_fixed_lattice_with_r²SCAN's_phonons_in_meV": -88, "shift_of_the_gap_at_300_K_at_a_fixed_lattice_with_r²SCAN's_phonons_in_meV": -255, "band_gap_at_300_K_with_r²SCAN's_phonons_in_eV": null, "Fröhlich_coupling_α_of_the_more_strongly_coupled_carrier_with_r²SCAN's_phonons": 0.7}, "notes_on_the_results": {"notes": ["The gap with temperature, by the non-adiabatic theory of Allen, Heine and Cardona in VASP, with r²SCAN's electrons and harmonic phonons in the ground state's own cell. Between the ground state's band edges this calculation has a gap of 2.05 eV.", "At a fixed lattice, zero-point motion moves the valence edge (at Γ) by +30 meV and the conduction edge (at the zone-boundary point k = (0, 0, 1)) by −57, and so the gap by −88. At 300 K these are +82, −173 and −255 meV.", "For comparison, the long-range field of polar phonons alone would bind a hole by 16 meV (α = 0.57, with ⟨√m⟩² = 0.43 electron masses), and an electron by 19 meV (α = 0.67, with ⟨√m⟩² = 0.59 electron masses). That is Fröhlich's αħω, with ε∞ = 6.7, ε₀ = 9.0 and a mean polar phonon of 28 meV. The Born charges and ε∞ are by perturbation theory in our DFT code, with r²SCAN.", "The phonons' mean energy is 21 meV. The atoms' root mean square displacements along one axis at 0 and 300 K are, in pm: Li 9.5 and 16.5; Ga 4.7 and 12.4; Te 4.3 and 12.6.", "The thermal expansion is left out, since in the learned potential PET-OMAD, which relaxes the structure in place of DFT, some modes change so steeply with strain that the approximation fails by 300 K, as it does near a soft mode or in a very anharmonic crystal. Taken at face value it gives a mean linear coefficient of 7.5 × 10⁻⁶/K.", "Without the expansion there are no totals. At a fixed lattice, the gap changes by −0.726 meV/K near 300 K.", "The phonons were calculated in one supercell, of 64 atoms and with one wave vector for its electrons, and interpolated to a mesh of 12×12×12, with a correction for longer polar waves. Halving that mesh moves the shifts at 0 and 300 K by 13 and 3 meV, and the slope by 0.07 meV/K. The interpolation has the atoms' dipoles but not their quadrupoles, which overstates the piezoelectric coupling to sound, and can steepen the gap's fall by a few hundredths of a meV/K. Spin–orbit coupling is left out, which with Te can change an edge and its shift."]}, "run_times": {"this_calculation": ["Our DFT code, r²SCAN single point (8 atoms, 75 k-points): 4 s on 4 vCPUs (AMD EPYC).", "Our DFT code, r²SCAN DFPT permittivity and Born charges with their ground state (8 atoms, 75 k-points, further k-points of its own for the field's response): 29 s on 4 vCPUs (Intel Xeon 6975P-C).", "The learned potential PET-OMAD, relaxation, and quasi-harmonic phonons in supercells (8-atom unit cell): 82 s on 4 vCPUs (AMD EPYC).", "Our DFT code, r²SCAN+rVV10 single point with band energies, 3 runs (8 atoms, 36 k-points): from 6 s (bands at 4 k-points) to 17 s (bands at 25 k-points) on 4 vCPUs (AMD EPYC), summing to 31 s."]}}